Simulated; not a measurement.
{"material": "amorphous Zr₀.₇Ta₀.₃O₂.₁₅ on 4H-SiC", "family": "amorphous insulators on GaN and silicon carbide", "design": {"channel": "4H-SiC", "host": "Zr", "guest": "Ta", "share": 0.3, "nitrogen": 0}, "what": "one periodic stack of amorphous Zr₀.₇Ta₀.₃O₂.₁₅ and 4H-SiC(0001), with two interfaces", "formula": "Ta8Zr19C120H24O70Si120", "method": "Quenched from the melt with the learned potential PET-MAD, and partly relaxed in r²SCAN with the channel's inner planes held. The barriers use this stack's line-up, HSE06 edges for the channel, and dielectric-dependent PBE0 edges for the vibrating glass. The channel is two mirrored halves, whose backs are capped with hydrogen and face each other across a gap.", "check_against_measurements": {"summary": "Barriers for holes were compared with 18 photoemission values from three groups, mostly of simple oxides on GaN. A change of insulator within one group's values was 0.63 eV off, against 1.03 eV for predicting no change, but among the metal oxides alone it was hardly better than predicting no change. Barriers for electrons failed the same check (1.6 eV off, no better than no change), and oxynitrides, the interface's own dipole and the other properties are unchecked.", "properties": {"barrier for holes": {"bar": "missed, with an error in a change of 0.63 eV, where 0.5 was allowed and predicting no change gives 1.03", "least_change_taken_as_resolved": "0.65 eV"}}, "failed": {"barrier for electrons": "an error in a change of 1.63 eV, against a bar of 0.50 and 1.60 for predicting no change"}}, "known_limit": "Against 12 measured cases on GaN and SiC, ten of this method's conduction edges were within about 0.8 eV, as often high as low. MgO's was about 3 eV too low, and that of an oxide of Al and Ti 1.5 eV too high. So a change in the barrier for electrons between insulators was no better than predicting none.", "caveats": ["By our own rule, a cell is partly crystallised if its cations' strongest Bragg peak is over half a perfect crystal's. Glassy ones have 0.15 to 0.4 of it, and some lie between.", "The hybrid's gaps of these glasses can miss those of real films by about 2 eV either way. Silica's is 9.9 eV against a measured 8.9 (Afanas'ev and Stesmans, 2000), and MgO's barriers on GaN are 2.3 eV for holes and 0.1 for electrons, against a measured 1.2 and 2.8 (Supardan and colleagues, 2019)."], "quench_ps": 13.8, "partly_crystallised": false, "strongest_bragg_peak_of_the_cations": 0.284, "barriers_ev": {"electrons": 0.473, "holes": 2.004}, "r2scan_gap_at_one_k_point_ev": 2.345, "largest_force_left_ev_angstrom": 0.248, "structure_from_learned_potential": {"lattice_angstrom": [[9.228, 5.328, 0.0], [-9.228, 5.328, 0.0], [0.0, 0.0, 43.5]], "sites_fractional": [["Si", 0.9966, 0.4993, 0.6312], ["Si", 0.1666, 0.836, 0.6295], ["Si", 0.9981, 0.002, 0.631], ["Si", 0.1678, 0.3349, 0.6307], ["Si", 0.3311, 0.6655, 0.6295], ["Si", 0.3371, 0.171, 0.6302], ["Si", 0.5031, 0.5019, 0.6311], ["Si", 0.6662, 0.8367, 0.6312], ["Si", 0.4989, 0.9973, 0.6302], ["Si", 0.6674, 0.3321, 0.6299], ["Si", 0.8337, 0.6681, 0.63], ["Si", 0.8355, 0.1717, 0.6302], ["C", 0.1637, 0.6667, 0.6163], ["C", 0.3346, 0.0025, 0.6158], ["C", 0.1672, 0.1666, 0.6164], ["C", 0.3349, 0.5001, 0.6159], ["C", 0.4996, 0.8328, 0.6153], ["C", 0.502, 0.3351, 0.6156], ["C", 0.6674, 0.6703, 0.6164], ["C", 0.8331, 0.0026, 0.6163], ["C", 0.6661, 0.1653, 0.6158], ["C", 0.8322, 0.5003, 0.6156], ["C", 0.0, 0.8365, 0.6156], ["C", 0.0017, 0.3363, 0.6158], ["Si", 0.1656, 0.6662, 0.5725], ["Si", 0.3336, 0.0006, 0.5723], ["Si", 0.1666, 0.1663, 0.5726], ["Si", 0.3337, 0.4998, 0.5725], ["Si", 0.5003, 0.8333, 0.5722], ["Si", 0.5002, 0.3337, 0.5722], ["Si", 0.6665, 0.6674, 0.5727], ["Si", 0.8331, 0.0003, 0.5725], ["Si", 0.6664, 0.1662, 0.5723], ["Si", 0.8331, 0.5, 0.5723], ["Si", 1.0, 0.8342, 0.5723], ["Si", 0.0003, 0.334, 0.5724], ["C", 0.1667, 0.5, 0.5578], ["C", 0.3333, 0.8333, 0.5578], ["C", 0.1667, 1.0, 0.5578], ["C", 0.3333, 0.3333, 0.5578], ["C", 0.5, 0.6667, 0.5578], ["C", 0.5, 0.1667, 0.5578], ["C", 0.6667, 0.5, 0.5578], ["C", 0.8333, 0.8333, 0.5578], ["C", 0.6667, 1.0, 0.5578], ["C", 0.8333, 0.3333, 0.5578], ["C", 0.0, 0.6667, 0.5578], ["C", 0.0, 0.1667, 0.5578], ["Si", 0.1667, 0.5, 0.5142], ["Si", 0.3333, 0.8333, 0.5142], ["Si", 0.1667, 1.0, 0.5142], ["Si", 0.3333, 0.3333, 0.5142], ["Si", 0.5, 0.6667, 0.5142], ["Si", 0.5, 0.1667, 0.5142], ["Si", 0.6667, 0.5, 0.5142], ["Si", 0.8333, 0.8333, 0.5142], ["Si", 0.6667, 1.0, 0.5142], ["Si", 0.8333, 0.3333, 0.5142], ["Si", 0.0, 0.6667, 0.5142], ["Si", 0.0, 0.1667, 0.5142], ["C", 0.1667, 0.6667, 0.4997], ["C", 0.3333, 0.0, 0.4997], ["C", 0.1667, 0.1667, 0.4997], ["C", 0.3333, 0.5, 0.4997], ["C", 0.5, 0.8333, 0.4997], ["C", 0.5, 0.3333, 0.4997], ["C", 0.6667, 0.6667, 0.4997], ["C", 0.8333, 0.0, 0.4997], ["C", 0.6667, 0.1667, 0.4997], ["C", 0.8333, 0.5, 0.4997], ["C", 0.0, 0.8333, 0.4997], ["C", 0.0, 0.3333, 0.4997], ["Si", 0.1667, 0.6667, 0.4563], ["Si", 0.3333, 0.0, 0.4563], ["Si", 0.1667, 0.1667, 0.4563], ["Si", 0.3333, 0.5, 0.4563], ["Si", 0.5, 0.8333, 0.4563], ["Si", 0.5, 0.3333, 0.4563], ["Si", 0.6667, 0.6667, 0.4563], ["Si", 0.8333, 0.0, 0.4563], ["Si", 0.6667, 0.1667, 0.4563], ["Si", 0.8333, 0.5, 0.4563], ["Si", 0.0, 0.8333, 0.4563], ["Si", 0.0, 0.3333, 0.4563], ["C", 1.0, 0.5, 0.442], ["C", 0.1667, 0.8333, 0.442], ["C", 0.0, 0.0, 0.442], ["C", 0.1667, 0.3333, 0.442], ["C", 0.3333, 0.6667, 0.442], ["C", 0.3333, 0.1667, 0.442], ["C", 0.5, 0.5, 0.442], ["C", 0.6667, 0.8333, 0.442], ["C", 0.5, 1.0, 0.442], ["C", 0.6667, 0.3333, 0.442], ["C", 0.8333, 0.6667, 0.442], ["C", 0.8333, 0.1667, 0.442], ["Si", 1.0, 0.5, 0.3985], ["Si", 0.1667, 0.8333, 0.3985], ["Si", 0.0, 0.0, 0.3985], ["Si", 0.1667, 0.3333, 0.3985], ["Si", 0.3333, 0.6667, 0.3985], ["Si", 0.3333, 0.1667, 0.3985], ["Si", 0.5, 0.5, 0.3985], ["Si", 0.6667, 0.8333, 0.3985], ["Si", 0.5, 1.0, 0.3985], ["Si", 0.6667, 0.3333, 0.3985], ["Si", 0.8333, 0.6667, 0.3985], ["Si", 0.8333, 0.1667, 0.3985], ["C", 0.1667, 0.6667, 0.384], ["C", 0.3333, 0.0, 0.384], ["C", 0.1667, 0.1667, 0.384], ["C", 0.3333, 0.5, 0.384], ["C", 0.5, 0.8333, 0.384], ["C", 0.5, 0.3333, 0.384], ["C", 0.6667, 0.6667, 0.384], ["C", 0.8333, 0.0, 0.384], ["C", 0.6667, 0.1667, 0.384], ["C", 0.8333, 0.5, 0.384], ["C", 0.0, 0.8333, 0.384], ["C", 0.0, 0.3333, 0.384], ["H", 0.1667, 0.6667, 0.3594], ["H", 0.3333, 0.0, 0.3594], ["H", 0.1667, 0.1667, 0.3594], ["H", 0.3333, 0.5, 0.3594], ["H", 0.5, 0.8333, 0.3594], ["H", 0.5, 0.3333, 0.3594], ["H", 0.6667, 0.6667, 0.3594], ["H", 0.8333, 0.0, 0.3594], ["H", 0.6667, 0.1667, 0.3594], ["H", 0.8333, 0.5, 0.3594], ["H", 0.0, 0.8333, 0.3594], ["H", 0.0, 0.3333, 0.3594], ["Si", 0.9979, 0.5032, 0.9989], ["Si", 0.1642, 0.8378, 0.0001], ["Si", 0.0001, 0.0031, 0.0025], ["Si", 0.1724, 0.3377, 0.0003], ["Si", 0.3305, 0.6679, 0.9995], ["Si", 0.3336, 0.1692, 0.0009], ["Si", 0.5028, 0.5042, 0.9996], ["Si", 0.6649, 0.8398, 0.9994], ["Si", 0.4997, 0.0045, 0.0005], ["Si", 0.6673, 0.3368, 0.0009], ["Si", 0.8336, 0.6735, 1.0], ["Si", 0.8358, 0.1715, 0.0004], ["C", 0.1651, 0.6692, 0.0135], ["C", 0.3334, 0.0024, 0.0146], ["C", 0.1678, 0.1701, 0.0151], ["C", 0.336, 0.5041, 0.0142], ["C", 0.4972, 0.8358, 0.0138], ["C", 0.5005, 0.3368, 0.0147], ["C", 0.6665, 0.6727, 0.0139], ["C", 0.8322, 0.0033, 0.0147], ["C", 0.6682, 0.1696, 0.0147], ["C", 0.833, 0.5048, 0.0141], ["C", 0.9988, 0.836, 0.0156], ["C", 0.0031, 0.3377, 0.0138], ["Si", 0.1662, 0.6669, 0.0574], ["Si", 0.3334, 0.0002, 0.058], ["Si", 0.1671, 0.1675, 0.0583], ["Si", 0.3338, 0.5007, 0.0578], ["Si", 0.4993, 0.8335, 0.0577], ["Si", 0.5002, 0.3341, 0.058], ["Si", 0.6666, 0.6679, 0.0576], ["Si", 0.8326, 0.0002, 0.0581], ["Si", 0.6669, 0.167, 0.058], ["Si", 0.8335, 0.5011, 0.0577], ["Si", 0.9996, 0.8334, 0.0584], ["Si", 0.0006, 0.3342, 0.0576], ["C", 0.1667, 0.5, 0.0722], ["C", 0.3333, 0.8333, 0.0722], ["C", 0.1667, 1.0, 0.0722], ["C", 0.3333, 0.3333, 0.0722], ["C", 0.5, 0.6667, 0.0722], ["C", 0.5, 0.1667, 0.0722], ["C", 0.6667, 0.5, 0.0722], ["C", 0.8333, 0.8333, 0.0722], ["C", 0.6667, 1.0, 0.0722], ["C", 0.8333, 0.3333, 0.0722], ["C", 0.0, 0.6667, 0.0722], ["C", 0.0, 0.1667, 0.0722], ["Si", 0.1667, 0.5, 0.1158], ["Si", 0.3333, 0.8333, 0.1158], ["Si", 0.1667, 1.0, 0.1158], ["Si", 0.3333, 0.3333, 0.1158], ["Si", 0.5, 0.6667, 0.1158], ["Si", 0.5, 0.1667, 0.1158], ["Si", 0.6667, 0.5, 0.1158], ["Si", 0.8333, 0.8333, 0.1158], ["Si", 0.6667, 1.0, 0.1158], ["Si", 0.8333, 0.3333, 0.1158], ["Si", 0.0, 0.6667, 0.1158], ["Si", 0.0, 0.1667, 0.1158], ["C", 0.1667, 0.6667, 0.1303], ["C", 0.3333, 0.0, 0.1303], ["C", 0.1667, 0.1667, 0.1303], ["C", 0.3333, 0.5, 0.1303], ["C", 0.5, 0.8333, 0.1303], ["C", 0.5, 0.3333, 0.1303], ["C", 0.6667, 0.6667, 0.1303], ["C", 0.8333, 0.0, 0.1303], ["C", 0.6667, 0.1667, 0.1303], ["C", 0.8333, 0.5, 0.1303], ["C", 0.0, 0.8333, 0.1303], ["C", 0.0, 0.3333, 0.1303], ["Si", 0.1667, 0.6667, 0.1737], ["Si", 0.3333, 0.0, 0.1737], ["Si", 0.1667, 0.1667, 0.1737], ["Si", 0.3333, 0.5, 0.1737], ["Si", 0.5, 0.8333, 0.1737], ["Si", 0.5, 0.3333, 0.1737], ["Si", 0.6667, 0.6667, 0.1737], ["Si", 0.8333, 0.0, 0.1737], ["Si", 0.6667, 0.1667, 0.1737], ["Si", 0.8333, 0.5, 0.1737], ["Si", 0.0, 0.8333, 0.1737], ["Si", 0.0, 0.3333, 0.1737], ["C", 1.0, 0.5, 0.188], ["C", 0.1667, 0.8333, 0.188], ["C", 0.0, 0.0, 0.188], ["C", 0.1667, 0.3333, 0.188], ["C", 0.3333, 0.6667, 0.188], ["C", 0.3333, 0.1667, 0.188], ["C", 0.5, 0.5, 0.188], ["C", 0.6667, 0.8333, 0.188], ["C", 0.5, 1.0, 0.188], ["C", 0.6667, 0.3333, 0.188], ["C", 0.8333, 0.6667, 0.188], ["C", 0.8333, 0.1667, 0.188], ["Si", 1.0, 0.5, 0.2315], ["Si", 0.1667, 0.8333, 0.2315], ["Si", 0.0, 0.0, 0.2315], ["Si", 0.1667, 0.3333, 0.2315], ["Si", 0.3333, 0.6667, 0.2315], ["Si", 0.3333, 0.1667, 0.2315], ["Si", 0.5, 0.5, 0.2315], ["Si", 0.6667, 0.8333, 0.2315], ["Si", 0.5, 1.0, 0.2315], ["Si", 0.6667, 0.3333, 0.2315], ["Si", 0.8333, 0.6667, 0.2315], ["Si", 0.8333, 0.1667, 0.2315], ["C", 0.1667, 0.6667, 0.246], ["C", 0.3333, 0.0, 0.246], ["C", 0.1667, 0.1667, 0.246], ["C", 0.3333, 0.5, 0.246], ["C", 0.5, 0.8333, 0.246], ["C", 0.5, 0.3333, 0.246], ["C", 0.6667, 0.6667, 0.246], ["C", 0.8333, 0.0, 0.246], ["C", 0.6667, 0.1667, 0.246], ["C", 0.8333, 0.5, 0.246], ["C", 0.0, 0.8333, 0.246], ["C", 0.0, 0.3333, 0.246], ["H", 0.1667, 0.6667, 0.2706], ["H", 0.3333, 0.0, 0.2706], ["H", 0.1667, 0.1667, 0.2706], ["H", 0.3333, 0.5, 0.2706], ["H", 0.5, 0.8333, 0.2706], ["H", 0.5, 0.3333, 0.2706], ["H", 0.6667, 0.6667, 0.2706], ["H", 0.8333, 0.0, 0.2706], ["H", 0.6667, 0.1667, 0.2706], ["H", 0.8333, 0.5, 0.2706], ["H", 0.0, 0.8333, 0.2706], ["H", 0.0, 0.3333, 0.2706], ["O", 0.7541, 0.1846, 0.7205], ["O", 0.1686, 0.3257, 0.6677], ["O", 0.8396, 0.1825, 0.6679], ["Zr", 0.5768, 0.0516, 0.7512], ["O", 0.1594, 0.1607, 0.8152], ["O", 0.6812, 0.7937, 0.8583], ["Zr", 0.4789, 0.709, 0.8648], ["O", 0.2732, 0.4158, 0.7814], ["O", 0.6644, 0.8507, 0.6696], ["O", 0.656, 0.8591, 0.9616], ["O", 0.7561, 0.4912, 0.9149], ["O", 0.2495, 0.6274, 0.8878], ["O", 0.6703, 0.3244, 0.6676], ["O", 0.8337, 0.6905, 0.9622], ["Zr", 0.4928, 0.2004, 0.9334], ["Zr", 0.6604, 0.5973, 0.9262], ["Zr", 0.0104, 0.8545, 0.9321], ["O", 0.8156, 0.0449, 0.911], ["O", 0.4085, 0.581, 0.8281], ["O", 0.4303, 0.0452, 0.7864], ["O", 0.2309, 0.6639, 0.784], ["Zr", 0.3419, 0.0026, 0.6982], ["Zr", 0.0366, 0.6104, 0.7624], ["O", 0.6162, 0.2134, 0.8491], ["O", 0.4115, 0.6231, 0.7283], ["O", 0.3413, 0.1701, 0.9634], ["Zr", 0.4738, 0.7802, 0.6986], ["O", 0.976, 0.485, 0.6688], ["O", 0.1691, 0.0135, 0.7143], ["Zr", 0.2747, 0.8421, 0.8801], ["Ta", 0.8073, 0.7524, 0.7661], ["O", 0.5086, 0.0167, 0.9621], ["O", 0.4973, 0.1644, 0.7228], ["Ta", 0.444, 0.1923, 0.8619], ["O", 0.0546, 0.7325, 0.7287], ["Ta", 0.0704, 0.5135, 0.8517], ["O", 0.8554, 0.1051, 0.8475], ["O", 0.1489, 0.8491, 0.7914], ["Ta", 0.8424, 0.371, 0.7016], ["O", 0.9915, 0.8876, 0.8505], ["Ta", 0.0947, 0.9631, 0.8153], ["O", 0.3512, 0.1814, 0.669], ["Zr", 0.7867, 0.2183, 0.8253], ["Zr", 0.9923, 0.8203, 0.6965], ["O", 0.3858, 0.8782, 0.7253], ["O", 0.1494, 0.8471, 0.9635], ["Ta", 0.6372, 0.9886, 0.9319], ["O", 0.4774, 0.313, 0.8978], ["O", 0.321, 0.6546, 0.9615], ["Zr", 0.1799, 0.2075, 0.7022], ["O", 0.9807, 0.4463, 0.7341], ["O", 0.925, 0.9128, 0.7906], ["Ta", 0.2783, 0.3696, 0.8215], ["Zr", 0.5347, 0.364, 0.6995], ["O", 0.4201, 0.3253, 0.8376], ["O", 0.9835, 0.495, 0.9615], ["O", 0.1482, 0.7116, 0.8425], ["O", 0.848, 0.6776, 0.6671], ["O", 0.0021, 0.0104, 0.9648], ["O", 0.6459, 0.9204, 0.7291], ["Zr", 0.8195, 0.0357, 0.7018], ["O", 0.7256, 0.147, 0.7854], ["O", 0.2863, 0.008, 0.8426], ["O", 0.4274, 0.8574, 0.8442], ["O", 0.5135, 0.51, 0.962], ["O", 0.4922, 0.85, 0.7836], ["O", 0.1854, 0.337, 0.9622], ["O", 0.1507, 0.3861, 0.8493], ["O", 0.9533, 0.4271, 0.8167], ["O", 0.8376, 0.8228, 0.7254], ["O", 0.3641, 0.3337, 0.7228], ["O", 0.3315, 0.6659, 0.6665], ["O", 0.0625, 0.3628, 0.9161], ["O", 0.5178, 0.4962, 0.6682], ["Zr", 0.0137, 0.1687, 0.9341], ["O", 0.8411, 0.1712, 0.9621], ["Zr", 0.2745, 0.5222, 0.927], ["O", 0.6649, 0.3297, 0.9634], ["O", 0.8121, 0.7884, 0.9099], ["O", 0.6193, 0.6692, 0.778], ["Ta", 0.3403, 0.8652, 0.8043], ["Zr", 0.4123, 0.6338, 0.7721], ["O", 0.9232, 0.4394, 0.8794], ["O", 0.4668, 0.5809, 0.9043], ["O", 0.8607, 0.6195, 0.7783], ["Zr", 0.8568, 0.3839, 0.9255], ["O", 0.4998, 0.8657, 0.9042], ["O", 0.0979, 0.7813, 0.9029], ["O", 0.988, 0.0017, 0.6697], ["O", 0.9984, 0.149, 0.7244], ["Zr", 0.8667, 0.9526, 0.8729], ["O", 0.1679, 0.8491, 0.6674], ["O", 0.485, 0.9804, 0.6679], ["O", 0.7381, 0.4533, 0.7189], ["O", 0.3856, 0.0481, 0.898], ["O", 0.6724, 0.1809, 0.9172], ["O", 0.0594, 0.0471, 0.9063]]}, "structure_after_r2scan": {"lattice_angstrom": [[9.228, 5.328, 0.0], [-9.228, 5.328, 0.0], [0.0, 0.0, 43.5]], "sites_fractional": [["Si", 0.9978, 0.4974, 0.6304], ["Si", 0.1672, 0.8335, 0.6295], ["Si", 0.9989, 0.0005, 0.6302], ["Si", 0.1687, 0.3333, 0.6304], ["Si", 0.332, 0.6637, 0.6291], ["Si", 0.3377, 0.1693, 0.6299], ["Si", 0.504, 0.5002, 0.6307], ["Si", 0.6665, 0.8348, 0.6307], ["Si", 0.4994, 0.9954, 0.6298], ["Si", 0.6686, 0.3309, 0.6295], ["Si", 0.8345, 0.6664, 0.6294], ["Si", 0.8362, 0.1695, 0.6299], ["C", 0.1648, 0.6654, 0.6161], ["C", 0.3347, 0.0006, 0.6158], ["C", 0.168, 0.1654, 0.6162], ["C", 0.3356, 0.4986, 0.6158], ["C", 0.4999, 0.8312, 0.6151], ["C", 0.5028, 0.3335, 0.6155], ["C", 0.668, 0.6687, 0.6162], ["C", 0.8336, 0.0009, 0.6161], ["C", 0.6668, 0.164, 0.6158], ["C", 0.833, 0.4989, 0.6153], ["C", 0.0011, 0.8349, 0.6155], ["C", 0.0025, 0.3343, 0.6156], ["Si", 0.1658, 0.6661, 0.5724], ["Si", 0.3335, 0.0003, 0.5722], ["Si", 0.1668, 0.1661, 0.5724], ["Si", 0.3339, 0.4995, 0.5724], ["Si", 0.5003, 0.8329, 0.5721], ["Si", 0.5005, 0.3334, 0.5722], ["Si", 0.6665, 0.6671, 0.5725], ["Si", 0.8332, 1.0, 0.5724], ["Si", 0.6665, 0.1659, 0.5723], ["Si", 0.8331, 0.4996, 0.5721], ["Si", 0.0002, 0.8339, 0.5722], ["Si", 0.0006, 0.3337, 0.5723], ["C", 0.1667, 0.5, 0.5578], ["C", 0.3333, 0.8333, 0.5578], ["C", 0.1667, 1.0, 0.5578], ["C", 0.3333, 0.3333, 0.5578], ["C", 0.5, 0.6667, 0.5578], ["C", 0.5, 0.1667, 0.5578], ["C", 0.6667, 0.5, 0.5578], ["C", 0.8333, 0.8333, 0.5578], ["C", 0.6667, 1.0, 0.5578], ["C", 0.8333, 0.3333, 0.5578], ["C", 0.0, 0.6667, 0.5578], ["C", 0.0, 0.1667, 0.5578], ["Si", 0.1667, 0.5, 0.5142], ["Si", 0.3333, 0.8333, 0.5142], ["Si", 0.1667, 1.0, 0.5142], ["Si", 0.3333, 0.3333, 0.5142], ["Si", 0.5, 0.6667, 0.5142], ["Si", 0.5, 0.1667, 0.5142], ["Si", 0.6667, 0.5, 0.5142], ["Si", 0.8333, 0.8333, 0.5142], ["Si", 0.6667, 1.0, 0.5142], ["Si", 0.8333, 0.3333, 0.5142], ["Si", 0.0, 0.6667, 0.5142], ["Si", 0.0, 0.1667, 0.5142], ["C", 0.1667, 0.6667, 0.4997], ["C", 0.3333, 0.0, 0.4997], ["C", 0.1667, 0.1667, 0.4997], ["C", 0.3333, 0.5, 0.4997], ["C", 0.5, 0.8333, 0.4997], ["C", 0.5, 0.3333, 0.4997], ["C", 0.6667, 0.6667, 0.4997], ["C", 0.8333, 0.0, 0.4997], ["C", 0.6667, 0.1667, 0.4997], ["C", 0.8333, 0.5, 0.4997], ["C", 0.0, 0.8333, 0.4997], ["C", 0.0, 0.3333, 0.4997], ["Si", 0.1667, 0.6667, 0.4563], ["Si", 0.3333, 0.0, 0.4563], ["Si", 0.1667, 0.1667, 0.4563], ["Si", 0.3333, 0.5, 0.4563], ["Si", 0.5, 0.8333, 0.4563], ["Si", 0.5, 0.3333, 0.4563], ["Si", 0.6667, 0.6667, 0.4563], ["Si", 0.8333, 0.0, 0.4563], ["Si", 0.6667, 0.1667, 0.4563], ["Si", 0.8333, 0.5, 0.4563], ["Si", 0.0, 0.8333, 0.4563], ["Si", 0.0, 0.3333, 0.4563], ["C", 1.0, 0.5, 0.442], ["C", 0.1667, 0.8333, 0.442], ["C", 0.0, 0.0, 0.442], ["C", 0.1667, 0.3333, 0.442], ["C", 0.3333, 0.6667, 0.442], ["C", 0.3333, 0.1667, 0.442], ["C", 0.5, 0.5, 0.442], ["C", 0.6667, 0.8333, 0.442], ["C", 0.5, 1.0, 0.442], ["C", 0.6667, 0.3333, 0.442], ["C", 0.8333, 0.6667, 0.442], ["C", 0.8333, 0.1667, 0.442], ["Si", 1.0, 0.5, 0.3985], ["Si", 0.1667, 0.8333, 0.3985], ["Si", 0.0, 0.0, 0.3985], ["Si", 0.1667, 0.3333, 0.3985], ["Si", 0.3333, 0.6667, 0.3985], ["Si", 0.3333, 0.1667, 0.3985], ["Si", 0.5, 0.5, 0.3985], ["Si", 0.6667, 0.8333, 0.3985], ["Si", 0.5, 1.0, 0.3985], ["Si", 0.6667, 0.3333, 0.3985], ["Si", 0.8333, 0.6667, 0.3985], ["Si", 0.8333, 0.1667, 0.3985], ["C", 0.1667, 0.6667, 0.384], ["C", 0.3333, 0.0, 0.384], ["C", 0.1667, 0.1667, 0.384], ["C", 0.3333, 0.5, 0.384], ["C", 0.5, 0.8333, 0.384], ["C", 0.5, 0.3333, 0.384], ["C", 0.6667, 0.6667, 0.384], ["C", 0.8333, 0.0, 0.384], ["C", 0.6667, 0.1667, 0.384], ["C", 0.8333, 0.5, 0.384], ["C", 0.0, 0.8333, 0.384], ["C", 0.0, 0.3333, 0.384], ["H", 0.1667, 0.6667, 0.3594], ["H", 0.3333, 0.0, 0.3594], ["H", 0.1667, 0.1667, 0.3594], ["H", 0.3333, 0.5, 0.3594], ["H", 0.5, 0.8333, 0.3594], ["H", 0.5, 0.3333, 0.3594], ["H", 0.6667, 0.6667, 0.3594], ["H", 0.8333, 0.0, 0.3594], ["H", 0.6667, 0.1667, 0.3594], ["H", 0.8333, 0.5, 0.3594], ["H", 0.0, 0.8333, 0.3594], ["H", 0.0, 0.3333, 0.3594], ["Si", 0.9964, 0.4989, 0.9992], ["Si", 0.1647, 0.8348, 0.0001], ["Si", 0.9991, 0.9996, 0.0017], ["Si", 0.167, 0.3335, 0.0015], ["Si", 0.3282, 0.6635, 0.9988], ["Si", 0.3303, 0.1662, 0.0008], ["Si", 0.4966, 0.5005, 0.9993], ["Si", 0.6644, 0.8361, 0.9994], ["Si", 0.4982, 0.9989, 0.0002], ["Si", 0.662, 0.3328, 0.0003], ["Si", 0.8329, 0.6687, 0.0004], ["Si", 0.8359, 0.1692, 0.9995], ["C", 0.1638, 0.6662, 0.0134], ["C", 0.3332, 0.0004, 0.0144], ["C", 0.1652, 0.1662, 0.0154], ["C", 0.3326, 0.5008, 0.0146], ["C", 0.4963, 0.8316, 0.0136], ["C", 0.4974, 0.3346, 0.0143], ["C", 0.6646, 0.6682, 0.0133], ["C", 0.8317, 0.0009, 0.0142], ["C", 0.6667, 0.167, 0.0137], ["C", 0.8301, 0.4998, 0.014], ["C", 0.9981, 0.8331, 0.0153], ["C", 0.9999, 0.3345, 0.0144], ["Si", 0.1661, 0.6663, 0.0573], ["Si", 0.3334, 0.9998, 0.0579], ["Si", 0.1666, 0.1665, 0.0583], ["Si", 0.3334, 0.5003, 0.0579], ["Si", 0.4989, 0.8326, 0.0575], ["Si", 0.4995, 0.3338, 0.0578], ["Si", 0.6661, 0.667, 0.0574], ["Si", 0.8328, 0.0001, 0.0578], ["Si", 0.6669, 0.1667, 0.0576], ["Si", 0.8328, 0.4999, 0.0576], ["Si", 0.9996, 0.833, 0.0582], ["Si", 0.9998, 0.3335, 0.0578], ["C", 0.1667, 0.5, 0.0722], ["C", 0.3333, 0.8333, 0.0722], ["C", 0.1667, 1.0, 0.0722], ["C", 0.3333, 0.3333, 0.0722], ["C", 0.5, 0.6667, 0.0722], ["C", 0.5, 0.1667, 0.0722], ["C", 0.6667, 0.5, 0.0722], ["C", 0.8333, 0.8333, 0.0722], ["C", 0.6667, 1.0, 0.0722], ["C", 0.8333, 0.3333, 0.0722], ["C", 0.0, 0.6667, 0.0722], ["C", 0.0, 0.1667, 0.0722], ["Si", 0.1667, 0.5, 0.1158], ["Si", 0.3333, 0.8333, 0.1158], ["Si", 0.1667, 1.0, 0.1158], ["Si", 0.3333, 0.3333, 0.1158], ["Si", 0.5, 0.6667, 0.1158], ["Si", 0.5, 0.1667, 0.1158], ["Si", 0.6667, 0.5, 0.1158], ["Si", 0.8333, 0.8333, 0.1158], ["Si", 0.6667, 1.0, 0.1158], ["Si", 0.8333, 0.3333, 0.1158], ["Si", 0.0, 0.6667, 0.1158], ["Si", 0.0, 0.1667, 0.1158], ["C", 0.1667, 0.6667, 0.1303], ["C", 0.3333, 0.0, 0.1303], ["C", 0.1667, 0.1667, 0.1303], ["C", 0.3333, 0.5, 0.1303], ["C", 0.5, 0.8333, 0.1303], ["C", 0.5, 0.3333, 0.1303], ["C", 0.6667, 0.6667, 0.1303], ["C", 0.8333, 0.0, 0.1303], ["C", 0.6667, 0.1667, 0.1303], ["C", 0.8333, 0.5, 0.1303], ["C", 0.0, 0.8333, 0.1303], ["C", 0.0, 0.3333, 0.1303], ["Si", 0.1667, 0.6667, 0.1737], ["Si", 0.3333, 0.0, 0.1737], ["Si", 0.1667, 0.1667, 0.1737], ["Si", 0.3333, 0.5, 0.1737], ["Si", 0.5, 0.8333, 0.1737], ["Si", 0.5, 0.3333, 0.1737], ["Si", 0.6667, 0.6667, 0.1737], ["Si", 0.8333, 0.0, 0.1737], ["Si", 0.6667, 0.1667, 0.1737], ["Si", 0.8333, 0.5, 0.1737], ["Si", 0.0, 0.8333, 0.1737], ["Si", 0.0, 0.3333, 0.1737], ["C", 1.0, 0.5, 0.188], ["C", 0.1667, 0.8333, 0.188], ["C", 0.0, 0.0, 0.188], ["C", 0.1667, 0.3333, 0.188], ["C", 0.3333, 0.6667, 0.188], ["C", 0.3333, 0.1667, 0.188], ["C", 0.5, 0.5, 0.188], ["C", 0.6667, 0.8333, 0.188], ["C", 0.5, 1.0, 0.188], ["C", 0.6667, 0.3333, 0.188], ["C", 0.8333, 0.6667, 0.188], ["C", 0.8333, 0.1667, 0.188], ["Si", 1.0, 0.5, 0.2315], ["Si", 0.1667, 0.8333, 0.2315], ["Si", 0.0, 0.0, 0.2315], ["Si", 0.1667, 0.3333, 0.2315], ["Si", 0.3333, 0.6667, 0.2315], ["Si", 0.3333, 0.1667, 0.2315], ["Si", 0.5, 0.5, 0.2315], ["Si", 0.6667, 0.8333, 0.2315], ["Si", 0.5, 1.0, 0.2315], ["Si", 0.6667, 0.3333, 0.2315], ["Si", 0.8333, 0.6667, 0.2315], ["Si", 0.8333, 0.1667, 0.2315], ["C", 0.1667, 0.6667, 0.246], ["C", 0.3333, 0.0, 0.246], ["C", 0.1667, 0.1667, 0.246], ["C", 0.3333, 0.5, 0.246], ["C", 0.5, 0.8333, 0.246], ["C", 0.5, 0.3333, 0.246], ["C", 0.6667, 0.6667, 0.246], ["C", 0.8333, 0.0, 0.246], ["C", 0.6667, 0.1667, 0.246], ["C", 0.8333, 0.5, 0.246], ["C", 0.0, 0.8333, 0.246], ["C", 0.0, 0.3333, 0.246], ["H", 0.1667, 0.6667, 0.2706], ["H", 0.3333, 0.0, 0.2706], ["H", 0.1667, 0.1667, 0.2706], ["H", 0.3333, 0.5, 0.2706], ["H", 0.5, 0.8333, 0.2706], ["H", 0.5, 0.3333, 0.2706], ["H", 0.6667, 0.6667, 0.2706], ["H", 0.8333, 0.0, 0.2706], ["H", 0.6667, 0.1667, 0.2706], ["H", 0.8333, 0.5, 0.2706], ["H", 0.0, 0.8333, 0.2706], ["H", 0.0, 0.3333, 0.2706], ["O", 0.7627, 0.1879, 0.7204], ["O", 0.1706, 0.3234, 0.6675], ["O", 0.8413, 0.1788, 0.6676], ["Zr", 0.5824, 0.0497, 0.7502], ["O", 0.1705, 0.1321, 0.8108], ["O", 0.6854, 0.7898, 0.8567], ["Zr", 0.4841, 0.6774, 0.8629], ["O", 0.2942, 0.3965, 0.7787], ["O", 0.6644, 0.8489, 0.6689], ["O", 0.6603, 0.8513, 0.9614], ["O", 0.7564, 0.4836, 0.9107], ["O", 0.2669, 0.6033, 0.8895], ["O", 0.6732, 0.3242, 0.6675], ["O", 0.8356, 0.6776, 0.9624], ["Zr", 0.4685, 0.1607, 0.9333], ["Zr", 0.6693, 0.5891, 0.9274], ["Zr", 0.0149, 0.8416, 0.9322], ["O", 0.8226, 0.0397, 0.9098], ["O", 0.4409, 0.5518, 0.8257], ["O", 0.4342, 0.0206, 0.7857], ["O", 0.2461, 0.6401, 0.7833], ["Zr", 0.346, 0.0016, 0.6977], ["Zr", 0.0502, 0.6006, 0.7636], ["O", 0.6099, 0.1645, 0.8502], ["O", 0.4174, 0.6187, 0.7275], ["O", 0.3326, 0.1659, 0.9632], ["Zr", 0.4736, 0.7756, 0.698], ["O", 0.9781, 0.4839, 0.6679], ["O", 0.1711, 0.0077, 0.714], ["Zr", 0.2674, 0.8008, 0.8814], ["Ta", 0.8336, 0.7154, 0.7598], ["O", 0.505, 0.0027, 0.9616], ["O", 0.5037, 0.162, 0.7223], ["Ta", 0.4404, 0.1536, 0.8616], ["O", 0.0066, 0.7228, 0.7344], ["Ta", 0.0762, 0.4677, 0.8598], ["O", 0.8756, 0.0865, 0.8455], ["O", 0.1564, 0.8132, 0.7919], ["Ta", 0.846, 0.3706, 0.7005], ["O", 0.9925, 0.868, 0.8488], ["Ta", 0.0995, 0.9343, 0.8139], ["O", 0.3519, 0.1789, 0.6687], ["Zr", 0.7829, 0.183, 0.8255], ["Zr", 0.9902, 0.8224, 0.6953], ["O", 0.3793, 0.8696, 0.7248], ["O", 0.1577, 0.8454, 0.9633], ["Ta", 0.643, 0.9778, 0.931], ["O", 0.4724, 0.2763, 0.8968], ["O", 0.3206, 0.6462, 0.9613], ["Zr", 0.1834, 0.2047, 0.7015], ["O", 0.9956, 0.4556, 0.7309], ["O", 0.9352, 0.8705, 0.7868], ["Ta", 0.296, 0.343, 0.8182], ["Zr", 0.5399, 0.3662, 0.6992], ["O", 0.4281, 0.2854, 0.8349], ["O", 0.9778, 0.4844, 0.9618], ["O", 0.1288, 0.6551, 0.8479], ["O", 0.8487, 0.6757, 0.6666], ["O", 0.0034, 0.0024, 0.964], ["O", 0.6441, 0.9209, 0.7273], ["Zr", 0.8234, 0.0323, 0.7016], ["O", 0.734, 0.1394, 0.7835], ["O", 0.2845, 0.9709, 0.8417], ["O", 0.4173, 0.815, 0.8436], ["O", 0.4932, 0.5051, 0.9609], ["O", 0.5082, 0.8286, 0.7833], ["O", 0.1724, 0.3305, 0.9639], ["O", 0.1741, 0.3692, 0.845], ["O", 0.9435, 0.3872, 0.8268], ["O", 0.8396, 0.8286, 0.7233], ["O", 0.3675, 0.3289, 0.7222], ["O", 0.3317, 0.6633, 0.6662], ["O", 0.155, 0.3322, 0.9079], ["O", 0.5192, 0.4938, 0.6679], ["Zr", 0.0247, 0.1617, 0.9325], ["O", 0.8452, 0.1721, 0.9609], ["Zr", 0.3114, 0.5025, 0.9303], ["O", 0.6493, 0.3259, 0.9621], ["O", 0.8146, 0.7746, 0.9095], ["O", 0.6378, 0.6304, 0.7682], ["Ta", 0.3529, 0.8381, 0.803], ["Zr", 0.4392, 0.6148, 0.7708], ["O", 0.9446, 0.3873, 0.8918], ["O", 0.4935, 0.5692, 0.9027], ["O", 0.8704, 0.578, 0.7813], ["Zr", 0.8303, 0.3689, 0.9298], ["O", 0.5109, 0.8511, 0.9038], ["O", 0.093, 0.7542, 0.904], ["O", 0.9904, 0.0002, 0.6691], ["O", 0.0033, 0.1493, 0.7236], ["Zr", 0.8746, 0.9361, 0.8727], ["O", 0.1676, 0.8446, 0.6675], ["O", 0.4851, 0.9774, 0.6675], ["O", 0.7441, 0.4571, 0.7185], ["O", 0.371, 0.0106, 0.8982], ["O", 0.6592, 0.1626, 0.9176], ["O", 0.0612, 0.0247, 0.906]]}, "definitions": "The barrier for holes is the channel's valence edge less the insulator's, and that for electrons is the insulator's conduction edge less the channel's. By our own rule, the glass's valence edge passes over one filled level for every 20 anions, which in oxides usually puts it 0.2 to 0.7 eV under the highest, and with nitrogen can put it further. Its conduction edge passes over up to as many empty levels that are spread over fewer than ten atoms.", "run_times": ["r²SCAN and HSE06 on the channel's crystal (8 atoms): 8 s on 16 vCPUs (Intel Xeon).", "melt, quench and vibrations of the glass with PET-MAD, 6 runs (104 atoms): 2,234 to 3,612 s each on 4 vCPUs (AMD EPYC).", "r²SCAN relaxation of the glass in the DFT code, 6 runs (104 atoms): 154 to 640 s each on 16 vCPUs (AMD EPYC, Intel Xeon).", "levels of the glass in the DFT code, once with HSE06 and twice with dielectric-dependent PBE0, 6 runs (104 atoms): 223 to 588 s each on 16 vCPUs (AMD EPYC, Intel Xeon).", "melt and quench of the insulator on the channel with PET-MAD, 10 runs (265 atoms): 1,071 to 1,588 s each on 16 vCPUs (AMD EPYC, Intel Xeon).", "r²SCAN relaxation of the stack in the DFT code, 10 runs (361 atoms): 168 to 583 s each on 16 vCPUs (Intel Xeon)."]}